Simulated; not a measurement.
{"material": "amorphous Si₅₀B₂₅Na₂₅ oxide", "nominal_atomic_percent": {"B": 10.0, "Na": 10.0, "O": 60.0, "Si": 20.0}, "how_its_cells_were_made": "The learned potential PET-MAD-S 1.6 cooled 6 melts of about 100 atoms (starting temperature 3900 to 4400 K) at 110 to 120 K/ps, with its pressure corrected to DFT's, to 45% of their starting temperature, and then to 300 K in a few ps. VASP, in r²SCAN+rVV10 without spin, then relaxed each glass's atoms and volume at 0 K. Springs kept the hot anions from pairing. So fast a quench leaves more disorder than a real glass has, and the composition may really crystallise or unmix.", "cell": "Number 2 of 6. One cell's values scatter about the glass's.", "atoms_in_the_cell": {"B": 10, "Na": 10, "O": 60, "Si": 20}, "structure": {"method": "A learned potential's quench, last relaxed in r²SCAN+rVV10 by our DFT code.", "cubic_cell_side_angstrom": 11.463, "positions_angstrom": {"B": [[7.92, 0.39, 3.68], [5.67, 10.61, 3.64], [7.19, 5.46, 2.2], [6.3, 5.42, 11.21], [1.75, 8.5, 0.09], [3.46, 1.54, 1.39], [3.2, 1.72, 5.61], [5.4, 5.66, 6.05], [2.79, 1.84, 3.73], [7.02, 6.75, 4.27]], "Na": [[10.61, 1.92, 5.04], [6.04, 2.61, 3.35], [7.73, 7.81, 11.12], [1.22, 11.03, 5.58], [0.51, 2.15, 0.98], [8.43, 4.83, 5.08], [10.17, 4.02, 2.41], [7.94, 8.25, 7.02], [4.88, 7.53, 2.27], [9.39, 9.27, 4.47]], "O": [[5.36, 9.93, 2.48], [6.18, 10.39, 9.31], [6.92, 6.69, 2.85], [6.74, 5.82, 9.93], [8.47, 8.63, 9.21], [5.4, 1.29, 10.26], [1.64, 4.47, 5.35], [11.03, 10.93, 4.04], [8.78, 11.36, 2.79], [1.91, 1.6, 4.75], [6.55, 0.2, 3.53], [8.23, 1.15, 4.8], [2.23, 4.88, 7.8], [5.57, 8.01, 0.16], [4.3, 5.89, 9.14], [7.53, 4.37, 2.87], [10.28, 9.58, 10.89], [8.46, 1.21, 7.32], [3.47, 0.41, 6.15], [8.04, 7.24, 4.92], [6.16, 5.62, 7.22], [2.96, 7.97, 0.48], [3.07, 0.7, 9.29], [0.89, 11.26, 10.54], [4.7, 9.86, 7.24], [5.97, 7.87, 8.34], [8.07, 10.26, 6.0], [11.39, 5.78, 6.85], [3.98, 8.89, 9.6], [2.44, 4.95, 10.87], [1.7, 7.45, 7.86], [1.02, 9.3, 0.92], [6.61, 11.11, 0.38], [10.61, 1.88, 2.82], [4.14, 5.16, 6.0], [0.39, 5.71, 9.48], [3.14, 1.9, 0.13], [4.63, 0.9, 1.71], [7.16, 5.58, 0.78], [4.09, 10.28, 0.24], [0.04, 4.32, 0.41], [5.89, 6.13, 4.87], [10.47, 4.25, 4.79], [2.54, 1.85, 2.37], [4.01, 2.03, 4.32], [1.35, 8.35, 10.28], [7.94, 0.85, 9.92], [0.92, 3.17, 9.63], [10.96, 11.35, 1.29], [10.99, 8.71, 8.45], [0.78, 1.02, 8.12], [10.08, 2.12, 9.08], [3.23, 2.74, 6.57], [6.11, 0.58, 6.42], [5.06, 4.86, 11.38], [9.84, 10.96, 8.73], [11.41, 3.18, 7.01], [5.03, 10.25, 4.76], [3.97, 3.28, 9.53], [1.74, 10.1, 8.29]], "Si": [[0.08, 4.44, 5.91], [5.22, 9.28, 8.64], [3.89, 1.79, 10.13], [1.04, 5.97, 8.02], [7.72, 0.32, 6.17], [5.79, 6.29, 8.68], [4.23, 8.7, 11.2], [0.86, 4.56, 10.57], [9.08, 0.9, 8.77], [0.02, 10.36, 0.17], [6.55, 0.15, 10.29], [3.88, 4.75, 10.22], [1.61, 0.04, 9.1], [1.11, 8.66, 8.72], [2.85, 4.28, 6.42], [4.85, 11.06, 6.18], [10.45, 0.31, 2.82], [0.08, 2.46, 8.46], [5.22, 10.92, 1.18], [9.79, 9.42, 9.32]]}}, "density": {"method": "The volume that VASP's r²SCAN+rVV10 gave after the learned potential's quench.", "known_error": "It was 4% from the measured density (root mean square) in 45 oxide glasses and dense films.", "caution": "Some of these results are doubtful; see the notes after them.", "g_per_cm3": 2.05, "notes_on_the_results": {"caution": ["In this cell, 8.7% of the volume lies over 2.2 Å from any atom, where another cell of this glass has 2%. Such holes can put the density, the conductivity and the dielectric constants far under a dense film's."]}}, "thermal_conductivity": {"method": "Calculated by the harmonic theory of Allen and Feldman, in r²SCAN+rVV10 without spin, by our plane-wave PAW DFT code. That relaxed the cell's atoms again at its volume, to 0.003 eV/Å, and found its force constants by perturbation theory, at 500 eV and Γ. They were interpolated to 4×4×4 wavevectors, with the long-ranged forces of the Born charges. A mode's diffusivity sums its couplings to the others by the heat flux, and we gave that sum's delta function a Gaussian's standard deviation of 1.5 meV, which is four spacings of the lower half of the modes. The modes have Bose–Einstein statistics, and the structure is frozen at every temperature. Anharmonicity, the long free paths of sound waves, any electrons' heat and a film's interfaces are left out.", "known_error": "It usually reads low, and it failed its check on films. For about 55 bulk oxide glasses at room temperature, it gave a median 0.8 of the measured value, and 0.65 to 1.1 for eight in ten. About a quarter of those were measured as diffusivities, which we multiplied by our own heat capacities. For 19 oxide and nitride films the median was 0.8 too, but that range was 0.5 to 1.6, and it predicted the changes between one laboratory's films no better than assuming none. In–Zn and In–Ga–Zn oxides read 0.45 to 0.75, and no oxide of Hf or Zr could be checked. Other temperatures are nearly unchecked, and the cold values can be much lower still, as Si₃N₄'s was at 100 K.", "at_300_k_w_per_m_k": 0.608, "along_x_y_and_z_at_300_k_w_per_m_k": [0.553, 0.524, 0.746], "by_temperature_w_per_m_k": {"100 K": 0.332, "150 K": 0.44, "200 K": 0.514, "250 K": 0.567, "300 K": 0.608, "400 K": 0.665, "500 K": 0.703, "600 K": 0.729}}, "dielectric_response": {"method": "Perturbation theory in r²SCAN+rVV10 by our DFT code, on a shifted 2×2×2 mesh, with the ions' part from the harmonic modes at Γ. One soft mode can dominate that part in a cell.", "known_error": "These weren't themselves checked against measurements. In 356 oxide cells both constants were a median 2% above those of a method in VASP, whose static constant erred by about 25% against measured oxides. That one was 1.6 to 1.8 times too high for five of nine films with much La or Zr, and only 0.4 to 0.6 of the four highest measured constants, those of Nb₂O₅, SrTa₂O₆, LaLuO₃ and a bismuth borate.", "electronic_dielectric_constant": 2.07, "static_dielectric_constant": 4.76, "mean_born_charges_e": {"B": 2.09, "Na": 1.06, "O": -1.54, "Si": 3.03}}, "run_times": ["r²SCAN+rVV10 relaxation, perturbation theory with a field and Allen–Feldman sums in our DFT code (100 atoms): 394 s on 16 vCPUs (AMD EPYC)."]}